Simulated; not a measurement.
{"formula": "Nb5W2Mo5", "space_group": "C2/m", "property": "Bader charges", "method": {"name": "r²SCAN, with Bader's analysis of the density", "program": "our DFT code", "known_error": "In our tests on over 100 crystals, our DFT code's and VASP's mean charges of an element differed by 0.01 e in the median, and by about 0.3 e at most, in perchlorates, where our DFT code's match a calculation with all the electrons."}, "notes": ["Sites are numbered by element in the order of the structure's list, and are given only where an element's atoms differ by 0.05 e or more.", "A Bader charge is not an oxidation state: in a salt it's usually smaller, and in an alloy it also counts how the atoms share the space.", "Our own script averages the atoms' charges, and gives any maximum of the density on a bond between two like atoms of a non-metal or metalloid to those atoms.", "Electrons between the atoms, as in an electride, count as an atom's unless the density has a maximum there.", "The values leave out spin–orbit coupling."], "values": {"mean_charges_e": {"Nb": 0.51, "W": -0.6, "Mo": -0.26}, "charges_of_unlike_sites_e": {"Nb1": 0.54, "Nb2": 0.46, "Nb3": 0.54, "Mo1": -0.38, "Mo2": -0.2, "Mo3": -0.27}, "mean_basin_volumes_Å3": {"Nb": 15.1, "W": 18.9, "Mo": 17.1}}, "structure": {"cell": {"a": 9.641, "b": 4.531, "c": 9.643, "beta": 109.59}, "sites": [["Nb", "2a", 0, 0, 0], ["Nb", "4i", 0.1636, 0, 0.5018], ["Nb", "4i", 0.2518, 0, 0.249], ["W", "4i", 0.0826, 0, 0.7541], ["Mo", "2d", 0, 0.5, 0.5], ["Mo", "4i", 0.3317, 0, 0.9985], ["Mo", "4i", 0.419, 0, 0.7525]], "relaxed_in": "r²SCAN", "starting_structure": "a calculated one from the Alexandria database"}, "ground_state": {"method": "r²SCAN", "program": "our DFT code", "energy_above_hull_meV_per_atom": 45, "magnetic_order": "none"}, "run_times": {"this_property": ["Our DFT code, r²SCAN single point with Bader charges (12 atoms, 540 k-points): 27 s on 16 vCPUs (AMD EPYC)."]}}